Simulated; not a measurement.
{"formula": "BaSi(PO4)2", "space_group": "R-3m", "property": "band gap", "method": {"name": "HSE06, without phonons or spin–orbit coupling, but for the values that name the coupling", "program": "dft"}, "notes": ["Coordinates of k are in the reciprocal axes of the conventional cell."], "caution": "The crystal's structure or ground state is in some doubt; see the notes after the results.", "structure": {"cell": {"a": 4.927, "c": 22.18}, "sites": [["Ba", "3a", 0, 0, 0], ["Si", "3b", 0, 0, 0.5], ["P", "6c", 0, 0, 0.2356], ["O", "6c", 0, 0, 0.3041], ["O", "18h", 0.1639, 0.8361, 0.4526]], "relaxed_in": "r²SCAN", "starting_structure": "a calculated one from the Alexandria database"}, "values": {"band_gap_eV": 6.5, "gap_type": "direct", "valence_top_at": "Γ", "conduction_bottom_at": "Γ", "least_direct_gap_eV": 6.5, "band_gap_with_spin_orbit_eV": 6.49}, "ground_state": {"method": "r²SCAN", "program": "dft", "energy_above_hull_meV_per_atom": 106, "band_gap_eV": 5.34, "magnetic_order": "none"}, "notes_on_the_results": {"notes": ["The valence bands are as high at the zone-boundary point k = (0, 0, 1.5), to within 0.01 eV.", "The gap with spin–orbit coupling is HSE06's, less the 0.01 eV that the coupling takes from the gap in r²SCAN on this structure.", "The remaining notes are on the crystal's structure and ground state.", "The crystal lies 106 meV per atom above another structure of this formula, one from OQMD in space group C2/m."], "on_the_method": {"known_error": "In our tests on 19 crystals other than halides to which it gave over 6 eV, HSE06 missed the measured gap, mostly an edge of absorption, by 0.65 eV on average, and was usually too narrow."}}, "run_times": {"this_property": ["HSE06 single point with band energies (12 atoms, 32 k-points, bands at 1 k-point): 10 s on 16 vCPUs (AMD EPYC).", "r²SCAN+SOC single point with band energies (12 atoms, 64 k-points, with a search for the band edges over many further k-points): 13 s on 16 vCPUs (AMD EPYC).", "Together these used 6.1 vCPU-minutes.", "Of these, the runs added for a study of the band edges with spin–orbit coupling (methods run: r²SCAN+SOC) used 3.5 vCPU-minutes.", "A calculation may also rest on runs that weren't added for it."]}}